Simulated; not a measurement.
{"formula": "Ba2SiO4", "space_group": "Pnma", "property": "point defect", "of": {"defect": "Al on Si's site"}, "method": {"name": "r²SCAN supercell at one k-point, searched from several starting structures in PBEsol, relaxed in VASP, given its energies by single points in our DFT code, corrected for its size, and set against HSE06's band edges, with VASP's changes of energy in a larger supercell of 112 atoms", "program": "VASP 6.6.1 for the supercells' structures, with our DFT code for their energies, our DFT code for the band edges and the permittivity, and pydefect 0.10.1 for the correction", "known_error": "Twenty-four acceptors' levels were 0.26 eV from measured ones on average, and mostly too deep; formation energies were 0.5 eV off for Schottky and Frenkel pairs, nearly all in halides, and a like calculation of neutral oxygen vacancies was 0.8 eV off; those tests had no larger supercell, with which 21 acceptors' error fell from 0.22 to 0.16 eV. All those tests but the oxygen vacancies' had VASP's energies for the supercells, and not our DFT code's. The cells weren't relaxed again in our DFT code, which would usually change the energies only slightly. A capture's relaxation and emission peak are more sensitive to that."}, "notes": ["Charges from +1 to −1 were calculated, in a supercell of 56 atoms whose images lie 9.5 Å apart. There, at one mean-value k-point, away from Γ, VASP relaxed 17 defect structures with PBEsol, and then, with r²SCAN, the best at each charge that the defect held. A relaxation stops, often at its first step in the second functional, once it is predicted to gain under 4 meV more in the first or 8 meV in the second, and that gain is counted. One that runs out of steps may have up to 50 meV left. The size correction (after Kumagai and Oba) uses a static permittivity of 12.5 to 18.2 by axis.", "This Al has no valence electron left to give once the defect's charge is −1, so at +1 the further holes are on the host's atoms. Only the nearest neighbours are listed, so longer bonds may be left out. HSE06 often makes so wide a gap too narrow, by a few tenths of an eV or, in the widest, by over 2 eV, so levels may lie further from one edge or both than is given, and one just inside the true gap may be missed. The edges' error also passes into the formation energies of charged states, and of those with a shallow or localised carrier.", "The remaining notes are on the crystal's structure and ground state.", "The gap in r²SCAN is typically 20 to 30% too narrow, by our tests."], "caution": "Some of these results are doubtful; see the notes after them.", "structure": {"cell": {"a": 7.521, "b": 5.802, "c": 10.257}, "sites": [["Ba", "4c", 0.0086, 0.25, 0.1943], ["Ba", "4c", 0.3389, 0.25, 0.9155], ["Si", "4c", 0.272, 0.25, 0.5794], ["O", "4c", 0.1941, 0.25, 0.4291], ["O", "4c", 0.4885, 0.25, 0.584], ["O", "8d", 0.1929, 0.0189, 0.6498]], "relaxed_in": "r²SCAN", "starting_structure": "a calculated one from the Materials Project"}, "values": {"host_band_gap_eV": 6.42, "stable_charges": [0, -1], "further_charges_may_be_stable": true, "transition_levels": [{"charges": "0/-1", "above_valence_band_eV": 1.11, "below_conduction_band_eV": 5.31}], "formation_energy_with_fermi_level_at_valence_band_top_eV": {"0": 1.28, "-1": 2.39}, "formation_energy_with_fermi_level_in_mid_gap_eV": -0.82, "growth_for_these_energies": {"favours_the_defect": "most", "chemical_potentials_from_elements_at_0_K_eV": {"Al": -7.19, "Si": -9.29}, "in_equilibrium_with": ["O₂ gas at 1000 K and 1 bar", "solid Ba₄Al₂O₇ from the Materials Project"]}, "unpaired_electrons": {"0": 1, "-1": 0}, "capture_of_a_carrier": {"charge_before": 0, "captures": "electron", "zero_phonon_line_eV": 5.31, "relaxation_energy_eV": 0.9, "mean_phonon_energy_meV": 45, "huang_rhys_factor": null, "classical_barrier_to_nonradiative_capture_eV": null, "emission_peak_if_radiative_eV": 4.41, "emission_width_at_300_K_eV": 0.57}}, "ground_state": {"method": "r²SCAN", "program": "our DFT code", "energy_above_hull_meV_per_atom": 0, "magnetic_order": "none"}, "notes_on_the_results": {"notes": ["Aligned by the mean electrostatic potential, HSE06's valence-band top lies 0.78 eV below r²SCAN's, and its conduction-band bottom 0.29 eV above r²SCAN's, whose gap is 5.35 eV with the supercell's settings. Unless it is said below, a deep level stays put while those edges move, so its depth changes by that edge's shift.", "The formation energies and levels are from single points in our DFT code with r²SCAN, at the same k-point, on the structures that VASP relaxed: the perfect cell's and the defect's at charges of +1, 0 and −1. The elements' energies are our DFT code's too, as the chemical potentials are. The structures, the spins, the orbitals that decide which states count, the changes in the larger supercell and the relaxation that follows a capture are VASP's. So are r²SCAN's own gap and band edges above, and the energy by which the perfect crystal traps a carrier, which therefore compares only roughly with the energies here.", "With r²SCAN, VASP also relaxed the states that are stable or nearly so in a larger supercell, of 112 atoms whose images lie 12.7 Å apart, and corrected them likewise. That changed their energies by +0.05 eV at +1, −0.01 eV at 0 and −0.02 eV at −1. The results include those changes, while the structures, the relaxation that follows a capture and any other state's energy are the first cell's. Counting from the valence-band top, the first cell alone gave (+1/0) at 0.69 eV; (0/−1) at 1.12 eV. Not all of that is settled.", "At a charge of −1, it has 4 O at 1.74 to 1.77 Å, where Si had 4 O at 1.64 Å. At a charge of 0, with one unpaired electron and 71% of the atoms' spin on two O, it has 4 O at 1.74 Å, where Si had 4 O at 1.64 Å. At a charge of +1, it has 4 O at 1.67 to 1.82 Å, where Si had 4 O at 1.64 Å, and one O atom has moved 0.8 Å off its site, and two O have formed a bond of 1.56 Å.", "At a charge of 0 the defect can capture an electron from the conduction-band bottom, which frees 5.31 eV. The atoms then move, by 3.6 amu^½ Å in mass-weighted distance, and give 0.90 eV to phonons, so the emission peaks at 4.41 eV. Of that relaxation, 0.45 eV is the correction for the cell's size, mostly for the ions' polarisation beyond it. The motion and its forces are only those within the cell. By the forces that set off that motion, the phonons' mean energy is 45 meV. That makes the band 0.47 eV wide at half its height in the cold, and 0.57 eV at 300 K. The classical barrier to capture and the Huang–Rhys factor are too sensitive to the small forces that were left on the initial structure to be given. Any error in HSE06's gap passes into these energies. Stiff modes rule the phonons' mean energy, so a Huang–Rhys factor made from it would be a lower bound. The electron is taken from its band's edge, though by this method it first traps itself in this crystal, by perhaps 0.21 eV, which would lower the zero-phonon line by as much. In our tests in GaN, this method's emission peaks were 0.15 to 0.9 eV too low.", "At a charge of +1, but for the move of the valence-band top to HSE06's, holes are bound hardly more deeply than in the perfect crystal, if at all, and may lie on the host. So that charge isn't counted. Whether a charge more positive than 0 is stable isn't known, since that turns on an energy that this method can't give.", "These numbers aren't settled, and are only for information. With the Fermi level at the valence-band top, the formation energy came out at 0.65 eV at a charge of +1. Counted from the valence-band top, the runs put the level (+1/0) at 0.63 eV.", "O₂ is taken as no richer than at 1000 K and 1 bar, and all else is at 0 K. With the Fermi level less than 4.03 eV below the conduction-band bottom its energy is below zero, so it would form until it had pushed the Fermi level back."]}, "run_times": {"this_property": ["Our DFT code, r²SCAN single point, 5 runs: from 31 s (56 atoms, 1 k-point, charged cell) to 90 s (56 atoms, 1 k-point, spin-polarised) on 4 vCPUs, summing to 4.2 min.", "Our DFT code, HSE06 single point with band energies (28 atoms, 18 k-points, bands at 7 k-points): 2.0 min on 16 vCPUs (AMD EPYC 9R45).", "Our DFT code, r²SCAN single point with band energies (28 atoms, 54 k-points, bands at 4 k-points): 20 s on 4 vCPUs (Intel Xeon 6975P-C).", "Our DFT code, r²SCAN DFPT Γ-point phonons, permittivity and Born charges with their ground state (28 atoms, 24 k-points, further k-points of its own for the field's response): 4.1 min on 4 vCPUs (Intel Xeon 6975P-C).", "pydefect, finite-size charge corrections, 19 runs: 2 to 3 s each on 4 vCPUs, summing to 52 s.", "Its runs, timed or not, include those on the perfect crystal, and any on an element, but not those behind its hull of competing phases."]}}